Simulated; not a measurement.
{"formula": "LaPtAs", "space_group": "P6_3/mmc", "property": "orbital make-up of the electronic states", "method": {"name": "r²SCAN, with Löwdin's projections of the states", "program": "our DFT code", "known_error": "In our tests on 61 crystals, our DFT code and VASP agreed within 0.05 eV on a centre and 1 point on a share nine times in ten, but another choice of orbitals often changes a share by 10 to 60% of itself, and typically moves a centre by 0.1 eV, or by 0.3 for an early metal's d and 0.7 for a metal's p."}, "notes": ["Our DFT code projects the states on free atoms' orbitals, made orthogonal by Löwdin's method, and our own script averages over energy, so counts and shares are approximate.", "A shell's centre is the mean energy of the middle 80% of its filled states, over all its element's atoms, and its marks are the means around their 10% and 90% points. Its count includes its share of the bonds, so a formally empty shell has one too.", "Energies are from the Fermi level, and states are counted down to −12 eV, or −17 for La 5d, As 4s and As 4p. A shell may have gaps between its marks, so its centre is a mean and needn't be a level. Weight in a distant band can pull a mark far out, and the centre too.", "Densities of states are of both spins, and are converged to about 5%, except beside narrow peaks and in dips. Those at the Fermi level are averaged over about 0.1 eV, so beside a steep edge they take in its tail.", "The rest of the states lies in shells that aren't named, such as most elements' outer s, or in no orbital, as between the atoms. Most metals' empty p shells aren't projected on, so their neighbours' counts and shares take in part of that weight.", "The d shell of La is wide enough to take in part of the neighbours' states, so its weight in the filled states and at the Fermi level can be too high.", "The f shell of La is empty in the free atom, so its count is mixed in from other states, and its weight in the filled states and at the Fermi level depends much on the projection.", "These states are calculated without spin–orbit coupling, which would split Pt 5d."], "values": {"filled_shells": {"La 5d": {"electrons_per_atom": 2.0, "centre_eV": -3.31, "lower_mark_eV": null, "upper_mark_eV": -0.9}, "La 4f": {"electrons_per_atom": 0.2, "centre_eV": -2.28, "lower_mark_eV": -5.1, "upper_mark_eV": -0.7}, "Pt 5d": {"electrons_per_atom": 9.0, "centre_eV": -3.69, "lower_mark_eV": -5.4, "upper_mark_eV": -1.8}, "As 4s": {"electrons_per_atom": 1.5, "centre_eV": -11.76, "lower_mark_eV": -12.1, "upper_mark_eV": -7.3}, "As 4p": {"electrons_per_atom": 3.7, "centre_eV": -3.69, "lower_mark_eV": -6.1, "upper_mark_eV": -1.1}}, "states_at_the_fermi_level_per_eV_per_atom": 0.2, "mean_states_per_eV_per_atom_in_ranges_from_the_fermi_level": {"−1.5 to 0 eV": 0.48, "−0.3 to 0 eV": 0.14, "0 to 0.3 eV": 0.43, "0 to 1.5 eV": 0.47}, "shares_at_the_fermi_level_percent": {"La 5d": 57, "As 4p": 14, "Pt 5d": 10, "La 4f": 5, "the rest": 13}, "states_at_the_fermi_level_per_eV_per_atom_of_its_element": {"La 5d": 0.34, "La 4f": 0.033, "Pt 5d": 0.06, "As 4s": 0.001, "As 4p": 0.081}}, "structure": {"cell": {"a": 4.369, "c": 8.195}, "sites": [["La", "2a", 0, 0, 0], ["Pt", "2c", "1/3", "2/3", 0.25], ["As", "2d", "1/3", "2/3", 0.75]], "relaxed_in": "r²SCAN", "starting_structure": "a calculated one from the Alexandria database"}, "ground_state": {"method": "r²SCAN", "program": "our DFT code", "energy_above_hull_meV_per_atom": 0, "magnetic_order": "none"}, "notes_on_the_results": {"notes": ["Part of La 5d lies far down, among the s bands, which pull its lower mark down to −8.4 eV, so that isn't given as a value.", "Within 1.5 eV of the Fermi level the density of states, per eV and atom and averaged over about 0.1 eV, is highest (1.23) at −1.20 eV. It stays above half of that from −1.48 to −0.98 eV. Within 1.5 eV of the Fermi level it is lowest (0.13) at −0.25 eV."]}, "run_times": {"this_property": ["Our DFT code, r²SCAN single point with density of states (6 atoms, 405 k-points, 2,312-point k-mesh for the density of states): 27 s on 4 vCPUs (AMD EPYC)."]}}